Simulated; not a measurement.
{"formula": "Ag2TiGeO5", "space_group": "Cmc2_1", "property": "electric field gradients and quadrupole couplings", "method": {"name": "r²SCAN", "program": "dft", "known_error": "In our tests on 74 crystals, 83 quadrupole couplings of various elements lay typically 10% from the measured ones, and within 25% four times in five, though small ones can be far off."}, "notes": ["The gradients are for atoms at rest. Vzz is the tensor's principal value of largest size. A coupling is the size of eQVzz/h, for the isotope's tabulated quadrupole moment Q (Stone, IAEA, INDC(NDS)-0833, 2021). A site's number counts its element's sites in the structure's order.", "The remaining notes are on the crystal's structure and ground state.", "r²SCAN puts Cu's and Ag's filled d levels too high, so such a compound's gap is typically 0.8 to 1.5 eV too narrow, and can close."], "caution": "Some of these results are doubtful; see the notes after them.", "values": {"sites": {"Ag1": {"Vzz_1e21_V_per_m2": 10.5, "asymmetry": 0.96}, "Ag2": {"Vzz_1e21_V_per_m2": -4.13, "asymmetry": 0.06}, "Ti": {"Vzz_1e21_V_per_m2": 3.57, "asymmetry": 0.01, "Vzz_axis": "at 87° to its shortest bond (to O)", "isotope": "49Ti", "quadrupole_coupling_size_MHz": 21.3, "highest_NQR_line_MHz": 4.57}, "Ge": {"Vzz_1e21_V_per_m2": -5.69, "asymmetry": 0.19, "isotope": "73Ge", "quadrupole_coupling_size_MHz": 27.0, "highest_NQR_line_MHz": 4.48}, "O1": {"Vzz_1e21_V_per_m2": -9.3, "asymmetry": 0.61, "isotope": "17O", "quadrupole_coupling_size_MHz": 5.76, "highest_NQR_line_MHz": 1.62}, "O2": {"Vzz_1e21_V_per_m2": 3.17, "asymmetry": 0.72, "isotope": "17O", "quadrupole_coupling_size_MHz": 1.96, "highest_NQR_line_MHz": 0.544}, "O3": {"Vzz_1e21_V_per_m2": 2.93, "asymmetry": 0.09, "isotope": "17O", "quadrupole_coupling_size_MHz": 1.81, "highest_NQR_line_MHz": 0.543}, "O4": {"Vzz_1e21_V_per_m2": 5.64, "asymmetry": 0.35, "isotope": "17O", "quadrupole_coupling_size_MHz": 3.49, "highest_NQR_line_MHz": 1.02}, "O5": {"Vzz_1e21_V_per_m2": 7.65, "asymmetry": 0.11, "isotope": "17O", "quadrupole_coupling_size_MHz": 4.73, "highest_NQR_line_MHz": 1.42}}}, "structure": {"cell": {"a": 3.026, "b": 11.928, "c": 12.451}, "sites": [["Ag", "4a", 0, 0.1108, 0], ["Ag", "4a", 0, 0.174, 0.431], ["Ti", "4a", 0, 0.2313, 0.6923], ["Ge", "4a", 0, 0.4795, 0.2738], ["O", "4a", 0, 0.0478, 0.6963], ["O", "4a", 0, 0.2707, 0.094], ["O", "4a", 0, 0.3169, 0.2937], ["O", "4a", 0, 0.3722, 0.7326], ["O", "4a", 0, 0.4895, 0.9117]], "relaxed_in": "r²SCAN", "starting_structure": "a calculated one from the Alexandria database"}, "ground_state": {"method": "r²SCAN", "program": "dft", "energy_above_hull_meV_per_atom": 78, "magnetic_order": "none"}, "notes_on_the_results": {"notes": ["Among the atoms of Ti, Vzz lies along 2 different directions.", "Where the asymmetry is near 1, Vzz's sign and axis say little."]}, "run_times": {"this_property": ["r²SCAN single point with electric field gradients (18 atoms, 225 k-points): 46 s on 4 vCPUs (AMD EPYC)."]}}